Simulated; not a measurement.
{"formula": "BaMo3O10", "space_group": "P2_1/c", "property": "point defect", "of": {"defect": "Mo vacancy", "site": ["Mo", "4e", 0.2818, 0.137, 0.6002]}, "method": {"name": "r²SCAN supercell at one k-point, searched from several starting structures in PBEsol, corrected for its size, and set against HSE06's band edges", "program": "VASP 6.6.1, with our DFT code for the band edges and the permittivity, and pydefect 0.10.1 for the correction"}, "notes": ["Charges from +4 to −6 were calculated, in a supercell of 112 atoms whose images lie 10.4 Å apart. There, at one mean-value k-point, away from Γ, VASP relaxed 90 defect structures with PBEsol, and then, with r²SCAN, the best at each charge that the defect held. A relaxation stops, often at its first step in the second functional, once it is predicted to gain under 4 meV more in the first or 8 meV in the second, and that gain is counted. One that runs out of steps may have up to 50 meV left. The size correction (after Kumagai and Oba) uses a static permittivity of 10 to 39 by axis.", "O₂ is taken as no richer than at 1000 K and 1 bar, and all else is at 0 K.", "The remaining notes are on the crystal's structure and ground state.", "The gap in r²SCAN is typically 20 to 30% too narrow, by our tests."], "caution": "Some of these results are doubtful; see the notes after them.", "values": {"host_band_gap_eV": 3.76, "stable_charges": null, "transition_levels": [{"charges": "+2/+1", "above_valence_band_eV": 1.34, "below_conduction_band_eV": 2.42}, {"charges": "+1/0", "above_valence_band_eV": null, "below_conduction_band_eV": null}, {"charges": "0/-2", "above_valence_band_eV": null, "below_conduction_band_eV": null}, {"charges": "-2/-3", "above_valence_band_eV": 3.49, "below_conduction_band_eV": 0.27}, {"charges": "-3/-4", "above_valence_band_eV": 3.61, "below_conduction_band_eV": 0.15}], "formation_energy_with_fermi_level_at_valence_band_top_eV": {"+2": 3.33, "+1": 4.67, "0": null, "-1": 8.2, "-2": 9.93, "-3": 13.42, "-4": 17.03}, "formation_energy_with_fermi_level_in_mid_gap_eV": null, "growth_for_these_energies": {"favours_the_defect": "most", "chemical_potentials_from_elements_at_0_K_eV": {"Mo": -4.98}, "in_equilibrium_with": ["the phases into which the crystal would decompose, in its place", "O₂ gas at 1000 K and 1 bar", "solid MoO₃ from the Materials Project"]}, "opposite_growth": {"chemical_potentials_from_elements_at_0_K_eV": {"Mo": -4.62}, "in_equilibrium_with": ["the phases into which the crystal would decompose, in its place", "solid MoO₃ from the Materials Project", "solid Mo₉O₂₆ from the Materials Project"], "adds_to_formation_energy_eV": 0.36}, "unpaired_electrons": {"+2": 0, "+1": 1, "0": 0, "-2": 2, "-3": 1, "-4": 0}, "capture_of_a_carrier": {"charge_before": -1, "captures": "electron", "zero_phonon_line_eV": 2.03, "relaxation_energy_eV": 1.45, "mean_phonon_energy_meV": 56, "huang_rhys_factor": 25.8, "classical_barrier_to_nonradiative_capture_eV": 0.06, "emission_peak_if_radiative_eV": null, "emission_width_at_300_K_eV": null}}, "structure": {"cell": {"a": 7.064, "b": 7.571, "c": 15.137, "beta": 106.35}, "sites": [["Ba", "4e", 0.1779, 0.1278, 0.3165], ["Mo", "4e", 0.2818, 0.137, 0.6002], ["Mo", "4e", 0.3296, 0.6473, 0.6348], ["Mo", "4e", 0.3479, 0.6276, 0.4148], ["O", "4e", 0.1069, 0.1468, 0.6607], ["O", "4e", 0.111, 0.6113, 0.6617], ["O", "4e", 0.1466, 0.1297, 0.4877], ["O", "4e", 0.189, 0.6152, 0.3066], ["O", "4e", 0.1961, 0.6359, 0.4909], ["O", "4e", 0.3439, 0.6128, 0.1195], ["O", "4e", 0.3663, 0.1205, 0.1149], ["O", "4e", 0.4332, 0.6394, 0.9157], ["O", "4e", 0.4318, 0.1128, 0.929], ["O", "4e", 0.4954, 0.135, 0.7577]], "relaxed_in": "r²SCAN", "starting_structure": "a calculated one from the Alexandria database"}, "ground_state": {"method": "r²SCAN", "program": "our DFT code", "energy_above_hull_meV_per_atom": 6, "magnetic_order": "none"}, "notes_on_the_results": {"notes": ["Aligned by the mean electrostatic potential, HSE06's valence-band top lies 0.71 eV below r²SCAN's, and its conduction-band bottom 0.31 eV above r²SCAN's, whose gap is 2.75 eV with the supercell's settings. Unless it is said below, a deep level stays put while those edges move, so its depth changes by that edge's shift.", "At a charge of −4, one Ba atom nearby moves 2.5 Å towards the site, and then has 6 O at 2.51 to 2.86 Å, and two O have formed a bond of 1.41 Å. At a charge of −3, with one unpaired electron and 93% of the atoms' spin on two O, one Ba atom nearby moves 2.3 Å towards the site, and then has 6 O at 2.65 to 2.94 Å, and two O have formed a bond of 1.32 Å. At a charge of −2, with two unpaired electrons and 98% of the atoms' spin on two O, one O atom nearby moves 1.2 Å, and then has 1 O at 1.22 Å. At a charge of +1, with one unpaired electron and 94% of the atoms' spin on two O, one O atom nearby moves 2.5 Å, into the empty site, and then has 1 O at 1.24 Å, while one other O atom moves 1.4 Å, and 4 atoms have between them formed 2 O–O bonds of 1.24 to 1.32 Å. At a charge of +2, one O atom nearby moves 2.2 Å, into the empty site, and then has 1 O at 1.22 Å, while 2 other O atoms move 1.2 to 1.4 Å, and 4 atoms have between them formed 2 O–O bonds of 1.22 Å.", "At a charge of 0 it or the atoms near it can rearrange, but the best such structure that was found misses being stable by 0.49 eV where it comes nearest: one O atom nearby moves 1.8 Å, into the empty site, and then has 2 O at 1.39 to 1.45 Å, while one other O atom moves 1.3 Å, and 4 atoms have between them formed 3 O–O bonds of 1.39 to 1.47 Å.", "These energies put the crystal 6 meV per atom above its competing phases of other formulas, which is within the functional's error, so it is taken as level with them, which narrows the chemical potentials' range or fixes them.", "At a charge of −1 the defect can capture an electron from the conduction-band bottom, which frees 2.03 eV. The atoms then move, by 4.5 amu^½ Å in mass-weighted distance, and give 1.45 eV to phonons, so the emission peaks at 0.58 eV. Of that relaxation, 0.28 eV is the correction for the cell's size, mostly for the ions' polarisation beyond it. The motion and its forces are only those within the cell. By the forces that set off that motion, the phonons' mean energy is 56 meV, and so the Huang–Rhys factor is 26. That makes the band 0.67 eV wide at half its height in the cold, and 0.75 eV at 300 K. The two states' parabolas cross 0.06 eV up, which is the classical barrier to capture without light. Any error in HSE06's gap passes into these energies. This capture is at the level (−1/−2), 1.73 eV above the valence-band top and 2.03 eV below the conduction-band bottom. That isn't among the levels above, since the state at a charge of −1 misses being stable by 0.02 eV where it comes nearest. In that state, with three unpaired electrons and 94% of the atoms' spin on four O, one O atom nearby moves 1.1 Å, and then has 1 O at 1.22 Å. Stiff modes rule the phonons' mean energy, so the Huang–Rhys factor is a lower bound. By these energies so much of what the capture frees goes to phonons that it would hardly give light, so its peak and width are only for information. The electron is taken from its band's edge, though by this method it first traps itself in this crystal, by 0.38 eV, which would lower the zero-phonon line by as much. In our tests in GaN, this method's emission peaks were 0.15 to 0.9 eV too low.", "It didn't settle on every site, so a lower one may have been missed. At a charge of −4 or above, the vacancy's holes can bond the anions around it in many ways. So further starting structures brought those anions together, or moved one towards the empty site. The most promising new structures, if any, were also relaxed in r²SCAN, and count where it finds them clearly lower. A still lower one isn't ruled out. That near the conduction-band bottom, and at so high a charge, (−2/−3) and (−3/−4) may not lie in the gap at all, given the error of the correction for the cell's size. Not every starting structure settled in the search for a distortion that traps a hole at a charge of −4, so a lower state at a charge of −3 may have been missed.", "These further numbers aren't settled. At a charge of −3 the search for a trapped hole found one that is bound by 3.17 eV, but its level reached the gap's other edge, where this method can't follow it. The distortion that traps the hole costs 0.22 eV, so that its light would peak at 0.37 eV.", "At a charge of +4, but for the move of the valence-band top to HSE06's, holes are bound hardly more deeply than in the perfect crystal, if at all, and may lie on the host. So that charge isn't counted. The closed shell at a charge of 0 came out unstable beside a stable open one, from whose structure it wasn't started. So a lower form or spin of it may have been missed, and its energy and levels aren't settled. That charge may be the lowest in mid-gap, so the energy there isn't settled. Whether a charge more positive than +2 is stable isn't known, since that turns on an energy that this method can't give.", "These numbers aren't settled, and are only for information. The charges that came out stable are +4, +2, +1, −2, −3 and −4. With the Fermi level at the valence-band top, the formation energy came out at 1.30 eV at a charge of +4, 2.45 eV at +3 and 6.92 eV at 0. Counted from the valence-band top, the runs put the level (+4/+2) at 1.02 eV and the level (+1/−2) at 1.75 eV. In mid-gap the formation energy came out at 6.17 eV.", "The size correction reaches 1.6 eV, so the energy at a charge of −4 is less sure. The level (−2/−3) lies inside r²SCAN's own conduction band, and would leave the gap if it moved with that edge to HSE06's. The level (−3/−4) lies inside r²SCAN's own conduction band, and would leave the gap if it moved with that edge to HSE06's. By this method, the last electron at a charge of −3 and −4 is bound hardly more deeply, if at all, than one that traps itself in the perfect crystal, which gains 0.38 eV with its self-interaction avoided. So it may belong or pass to the host, and those charges may not be stable. The charge −3 is stable by only 0.06 eV, which is within this method's error, so it may not be stable at all. Each charge's spin was chosen at a k-point that splits degenerate levels, and in PBEsol unless another came close there, so a higher one may be the true one. Only the nearest neighbours are listed, so longer bonds may be left out. In such a compound of Mo, HSE06's gap may be too wide as well as too narrow, and the levels' depths err with it. The edges' error also passes into the formation energies of charged states, and of those with a shallow or localised carrier."], "on_the_method": {"known_error": "This sort of defect wasn't checked systematically, but donors' levels deeper than 0.1 eV were 0.4 eV from measured ones on average, and anion vacancies' 0.6 eV; formation energies were 0.5 eV off for Schottky and Frenkel pairs, nearly all in halides, and a like calculation of neutral oxygen vacancies was 0.8 eV off."}}, "run_times": {"this_property": ["Our DFT code, r²SCAN single point (56 atoms, 18 k-points): 12 s on 16 vCPUs (AMD EPYC).", "Our DFT code, HSE06 single point with band energies (56 atoms, 18 k-points, bands at 2 k-points): 11 min on 32 vCPUs (AMD EPYC).", "Our DFT code, r²SCAN single point with band energies (56 atoms, 24 k-points, bands at 4 k-points): 20 s on 16 vCPUs (AMD EPYC).", "Our DFT code, r²SCAN DFPT Γ-point phonons, permittivity and Born charges with their ground state (56 atoms, 24 k-points, further k-points of its own for the field's response): 6.3 min on 16 vCPUs (AMD EPYC).", "pydefect, finite-size charge corrections, 103 runs: 2 to 5 s each on 4 vCPUs, summing to 4.8 min.", "Its runs, timed or not, include those on the perfect crystal, and any on an element, but not those behind its hull of competing phases."]}}